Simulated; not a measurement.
{"film": "amorphous In–Ga–Zn oxide (In:Ga:Zn = 3:1:2)", "defect": "an oxygen vacancy", "method": "Plane-wave PAW DFT in VASP 6.6.1, with the potentials In_d, Ga_d_GW, Zn, O and H, at 450 eV, in a periodic amorphous cell of about 72 metal atoms, made self-consistent at the one k-point (¼, ¼, ¼). Each run begins with a rough one in PBEsol, which in a charged cell gives a BRMIX warning, as it starts from neutral atoms. Every run is a single point at a structure that r²SCAN relaxed in our DFT code, in a cell that a learned potential had quenched. A defect's structure is a minimum from a search about one site. It needn't be the lowest there, nor its charge the stable one. The cell has one defect for about 100 O, and a uniform background cancels any charge. Its O are matched to the perfect film's by the least movement, which also names any vacant site, and a distance from the defect is from the nearest of that site and its H. The O K edge is the absorption of X-rays by one O's 1s electron, in the dipole approximation, as the mean of three polarisations. The cell is made self-consistent, without spin, with a whole 1s electron or half of one taken from that O and from the cell, in the meta-GGA r²SCAN or LAK. With that density held, the empty levels are found at four special k-points. A line's energy is its level, plus the cost in total energy of the whole hole in the same functional, plus one constant for each method, which puts crystalline ZnO's highest peak at 537.6 eV, the median of seven published spectra, which span 1.1 eV. Lines are Gaussians, 1 eV wide at half height, and there are no vibrations or excitations of a second electron. Everything is for 528 to 548 eV. The edge is where the cross-section first reaches 0.25 Mb, the mean energy is weighted by it, and a peak is a maximum that stands out by 3% of the highest. An initial-state shift is the depth of r²SCAN's 1s level with no hole, less the mean in the perfect cell. For that, the levels of the half of the atoms that lie furthest from the defect are aligned with the perfect cell's. The O is the hydroxyl's, or at a vacancy the one within 4 Å whose level the vacancy changes most, up or down. It's compared with the O at the same site of the perfect film. A film's spectrum would be the mean over all its O. The initial-state shifts aren't corrected for the charged defect's periodic images or background. In, Ga and Zn count as bonded to O within 2.65, 2.35 and 2.5 Å, and to H within 2.45, 2.2 and 2.25, and H to O within 1.3.", "film's_making": "The film is modelled by 7 cubic, periodic and stoichiometric cells of 168 atoms, with no surface and no hydrogen of their own. A learned potential cooled each from a melt, at 10 K/ps from 1,900 to 700 K, at no pressure. 1 more of this film's cells was dropped for beginning to crystallise. r²SCAN relaxed the cells to zero pressure, though a cube keeps a shear stress of about 1 GPa, and aged them: it put a vacancy (neutral, and +2) or a proton at each O, or a hydride beside each metal atom, relaxed, undid that and relaxed again, and kept any form that was over 0.04 eV lower with no O–O or metal–metal bond. A wider search can still find lower ones. A sputtered or ALD film isn't made so, and its structure may differ.", "known_errors": "At three sites in r²SCAN with a whole hole, a 3×3×3 mesh in place of the four k-points changed the cross-section by 1% on average, and moved the edge and peaks by at most 0.1 eV, though a faint peak can come or go. No larger cell was tried, and no second code has repeated a spectrum.", "lab_check": "Six measured peaks of crystalline β-Ga₂O₃, In₂O₃ and Mg(OH)₂ were compared with our nearest ones. On the scale that we had fixed beforehand, from the highest peaks of ZnO and MgO, r²SCAN's with a whole hole were 1.0 eV off on average, or 30% of the peaks' spacing, which misses our bar of 15%. That matched different peaks of MgO, so after seeing the spectra we set the scale here on ZnO alone. On it the miss is 0.5 eV (15%) with a whole hole in either functional, which is no fresh test. Half a hole does as well on the oxides, but gives no separate first peak in the hydroxide. The heights weren't checked, and we found no measured spectrum of a film like these or of a defect.", "series": "O K edges: oxygen vacancies in amorphous In–Ga–Zn oxide (In:Ga:Zn = 3:1:2)", "cell": {"name": "cell 2, site 140", "atoms_with_no_defect": "In36 Ga12 Zn24 O96", "side_Å": 12.87, "film's_density_g/cm³": 6.19}, "charge": "+2", "metals_about_the_vacant_site_in_the_perfect_film": "InGa2Zn", "atoms_within_4_Å_of_the_defect_or_described_below,_by_their_numbers_in_this_cell,_xyz_in_Å": "the vacant site: 0.00 0.00 0.00; O 87: 1.01 -1.20 0.23; Zn 64: 0.42 -0.04 1.99; In 0: -0.95 -1.81 -0.26; Ga 36: 1.63 -0.48 -1.32; Ga 47: -0.23 2.04 -1.02; O 78: 1.61 1.35 -0.96; O 164: -1.84 1.33 -0.51; O 132: 0.20 -0.78 -2.46; O 148: -1.17 -1.24 1.98; O 154: 0.29 3.28 0.25; O 126: 1.06 1.60 2.72; O 130: -1.69 1.50 2.58; O 106: -0.25 -3.57 0.70; O 77: -2.95 -2.14 -0.27; O 121: 1.46 -1.50 3.00; In 35: 1.69 -2.95 1.40; O 150: -0.22 2.39 -2.80; Zn 70: 0.14 0.73 -3.75; O 153: 3.71 -0.40 1.13; O 122: 3.35 -0.67 -1.95; In 5: -3.09 2.16 1.24; In 17: -0.29 3.18 2.40", "about_this_form": ["A wider search in r²SCAN has since found a lower form at this site and charge.", "The film doesn't go back once this defect is undone, so its changes include a lasting rearrangement."], "O": "atom 87", "is": "the most changed O within 4 Å", "neighbours_(and_how_many_O_each_metal_has)": "Ga at 1.82 Å (4 O), In at 2.11 Å (5 O), Zn at 2.18 Å (4 O), In at 2.22 Å (6 O)", "from_the_defect_Å": 1.58, "in_the_perfect_film": "Ga at 1.81 Å (5 O), Zn at 2.01 Å (4 O), In at 2.09 Å (6 O), In at 2.48 Å (6 O)", "moved_from_there_Å": 1.24, "initial-state_shift_in_r²SCAN_eV": 0.65, "of_which_the_change_from_the_perfect_film_eV": 0.93, "absorption_in_the_perfect_film": {"cross-section_in_Mb_at_every_0.5_eV_from_528_eV": {"r²SCAN, whole hole": "0.00 0.00 0.00 0.00 0.00 0.01 0.03 0.07 0.16 0.34 0.56 0.66 0.74 0.85 0.82 0.89 0.94 0.84 0.75 0.64 0.63 0.72 0.80 0.85 0.74 0.58 0.55 0.57 0.57 0.49 0.43 0.42 0.38 0.41 0.41 0.37 0.34 0.29 0.29 0.31 0.34", "r²SCAN, half a hole": "0.00 0.00 0.00 0.00 0.01 0.03 0.06 0.11 0.22 0.38 0.51 0.54 0.65 0.75 0.84 0.94 0.96 0.98 0.86 0.74 0.76 0.80 0.97 1.04 0.87 0.73 0.68 0.73 0.72 0.63 0.57 0.50 0.53 0.56 0.50 0.44 0.38 0.35 0.36 0.37 0.38", "LAK, whole hole": "0.00 0.00 0.00 0.00 0.00 0.01 0.03 0.07 0.16 0.33 0.53 0.62 0.73 0.86 0.85 0.89 0.89 0.81 0.73 0.61 0.58 0.66 0.74 0.82 0.73 0.57 0.53 0.54 0.56 0.49 0.42 0.41 0.38 0.40 0.40 0.36 0.33 0.29 0.28 0.31 0.33"}, "peaks_in_eV_(and_Mb)": {"r²SCAN, whole hole": "534.6 (0.86), 535.9 (0.94), 539.5 (0.85), 541.8 (0.58), 544.7 (0.42)", "r²SCAN, half a hole": "536.4 (0.98), 539.3 (1.05), 541.7 (0.74), 544.4 (0.56)", "LAK, whole hole": "535.7 (0.91), 539.5 (0.82), 541.9 (0.56), 544.8 (0.41)"}, "edge_eV": {"r²SCAN, whole hole": 532.29, "r²SCAN, half a hole": 532.11, "LAK, whole hole": 532.29}, "mean_energy_eV": {"r²SCAN, whole hole": 538.92, "r²SCAN, half a hole": 539.23, "LAK, whole hole": 538.92}}, "absorption_with_the_defect": {"cross-section_in_Mb_at_every_0.5_eV_from_528_eV": {"r²SCAN, whole hole": "0.00 0.00 0.00 0.00 0.00 0.01 0.04 0.11 0.26 0.53 0.88 1.04 1.07 1.05 0.79 0.47 0.37 0.43 0.53 0.64 0.70 0.67 0.70 0.78 0.80 0.73 0.62 0.55 0.52 0.46 0.43 0.44 0.44 0.40 0.38 0.39 0.39 0.40 0.40 0.37 0.38", "r²SCAN, half a hole": "0.00 0.00 0.00 0.00 0.00 0.02 0.06 0.15 0.32 0.58 0.89 1.04 1.13 1.13 0.85 0.56 0.49 0.51 0.60 0.73 0.75 0.76 0.79 0.85 0.91 0.88 0.82 0.76 0.67 0.59 0.58 0.56 0.50 0.47 0.47 0.47 0.48 0.48 0.44 0.44 0.46", "LAK, whole hole": "0.00 0.00 0.00 0.00 0.00 0.01 0.05 0.13 0.29 0.59 0.93 1.04 1.05 0.97 0.69 0.42 0.35 0.43 0.52 0.63 0.68 0.64 0.64 0.71 0.75 0.71 0.60 0.54 0.52 0.46 0.42 0.44 0.44 0.40 0.38 0.39 0.39 0.40 0.39 0.36 0.37"}, "peaks_in_eV_(and_Mb)": {"r²SCAN, whole hole": "534.2 (1.08), 539.8 (0.80)", "r²SCAN, half a hole": "534.3 (1.16), 540.1 (0.91)", "LAK, whole hole": "534.0 (1.05), 537.9 (0.68), 540.0 (0.75)"}, "edge_eV": {"r²SCAN, whole hole": 531.97, "r²SCAN, half a hole": 531.82, "LAK, whole hole": 531.91}, "mean_energy_eV": {"r²SCAN, whole hole": 538.86, "r²SCAN, half a hole": 539.06, "LAK, whole hole": 538.85}}, "change_from_the_perfect_film_eV": {"edge": {"r²SCAN, whole hole": -0.32, "r²SCAN, half a hole": -0.29, "LAK, whole hole": -0.38}, "mean energy": {"r²SCAN, whole hole": -0.06, "r²SCAN, half a hole": -0.17, "LAK, whole hole": -0.07}}, "run_times": ["r²SCAN ground state, with core levels and field gradients, in VASP, 2 runs (167 to 168 atoms): 528 to 549 s each on 16 vCPUs (AMD EPYC, Intel Xeon).", "r²SCAN single point with a core hole, and its absorption at that density, in VASP, 2 runs (167 to 168 atoms): 1,771 to 2,045 s each on 16 vCPUs (AMD EPYC).", "r²SCAN single point with half a core hole, and its absorption at that density, in VASP, 2 runs (167 to 168 atoms): 2,022 to 2,689 s each on 16 vCPUs (AMD EPYC, Intel Xeon).", "LAK single point with a core hole, and its absorption at that density, in VASP, 2 runs (167 to 168 atoms): 1,733 to 2,084 s each on 16 vCPUs (AMD EPYC).", "LAK ground state, with core levels and field gradients, in VASP, 2 runs (167 to 168 atoms): 531 to 929 s each on 16 vCPUs (AMD EPYC)."]}